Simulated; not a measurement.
{"formula": "Y6NiRu5", "space_group": "Cmmm", "property": "Mössbauer parameters", "of": {"nucleus": "99Ru"}, "method": {"name": "r²SCAN", "program": "dft", "known_error": "In our tests its isomer shifts missed 11 measured ones by 0.06 mm/s on average, of a range of 1.9."}, "notes": ["The parameters are for atoms at rest. Velocities are for the γ ray of 89.4 keV. The coupling is eQVzz, for the excited level's tabulated quadrupole moment Q of +231 mb (Stone, IAEA, INDC(NDS)-0833, 2021). A site's number counts its element's sites in the structure's order.", "The hyperfine field rests on the calculated magnetic order, leaves out its orbital and dipolar parts, which can be as large, and isn't given as a value. In our tests on two oxides, with parallel spins, it was 0.9 and 2.9 times the measured one.", "The isomer shift is against Ru metal, from the density at the nucleus by a straight line that is fitted to the measured shifts of 11 sites. Four of those are complex ions, which we calculated in salts of our own choice. We haven't compared this nucleus's calculated couplings with measured ones.", "The gradients are those of the magnetic state, whose order, uneven filling of the orbitals or slight distortion can give a site a gradient or an asymmetry that the structure's symmetry forbids."], "caution": "Some of these results are doubtful; see the notes after them.", "structure": {"cell": {"a": 4.795, "b": 14.355, "c": 6.791}, "sites": [["Y", "4k", 0, 0, 0.2517], ["Y", "8n", 0, 0.3326, 0.2511], ["Ni", "2b", 0.5, 0, 0], ["Ru", "2c", 0.5, 0, 0.5], ["Ru", "4i", 0, 0.1655, 0], ["Ru", "4j", 0, 0.1661, 0.5]], "relaxed_in": "r²SCAN", "starting_structure": "a calculated one from the Alexandria database"}, "values": {"sites": {"Ru1": {"isomer_shift_mm_per_s": -0.15, "quadrupole_coupling_mm_per_s": 0.3, "Vzz_1e21_V_per_m2": 3.91, "asymmetry": 0.15, "Vzz_axis": "along c", "contact_hyperfine_field_T": null}, "Ru2": {"isomer_shift_mm_per_s": -0.18, "quadrupole_coupling_mm_per_s": -0.12, "Vzz_1e21_V_per_m2": -1.6, "asymmetry": 0.17, "Vzz_axis": "along c", "contact_hyperfine_field_T": null}, "Ru3": {"isomer_shift_mm_per_s": -0.19, "quadrupole_coupling_mm_per_s": null, "contact_hyperfine_field_T": null}}, "mean_isomer_shift_mm_per_s": -0.18}, "ground_state": {"method": "r²SCAN", "program": "dft", "energy_above_hull_meV_per_atom": 24, "magnetic_order": "antiferromagnetic", "kind_of_order_is_decided_in_this_method": false}, "notes_on_the_results": {"notes": ["At Ru1, a coarser mesh of k-points changes the quadrupole coupling by 0.04 mm/s.", "At Ru1 the calculation gives a contact hyperfine field of size 7.9 T.", "At Ru2, a coarser mesh of k-points changes the quadrupole coupling by 0.01 mm/s.", "At Ru2 the calculation gives a contact hyperfine field of size 1.5 T.", "At Ru3 the quadrupole coupling comes out as 0.01 mm/s in size. That isn't given as a value, since a coarser mesh of k-points changes it by 0.04 mm/s.", "At Ru3 the calculation gives a contact hyperfine field of size 0.6 T.", "By Löwdin's projections, Ru1's d orbitals hold 7.60 electrons, and dxy + dx²−y² − (dxz + dyz)/2 − dz² is −0.02, with z along the axis of Vzz; Ru2's d orbitals hold 7.59 electrons, and dxy + dx²−y² − (dxz + dyz)/2 − dz² is +0.01, with z along the axis of Vzz. These counts move charge from anions to cations, so they compare only between sites with like neighbours, and to about 0.03 electron. A positive imbalance makes Vzz more positive, but uneven p orbitals, which aren't counted, often outweigh it.", "The remaining notes are on the crystal's structure and ground state.", "The magnetic order is undecided, since the lowest states are too close to rank with confidence. DFT often gives a metal weak moments that the real one lacks, so this one's may not be real."]}, "run_times": {"this_property": ["r²SCAN single point with electric field gradients, 2 runs (24 atoms, spin-polarised): 1.9 min (200 k-points) and 3.3 min (420 k-points) on 16 vCPUs (AMD EPYC).", "r²SCAN single point (24 atoms, 192 k-points, spin-polarised): 2.5 min on 16 vCPUs (AMD EPYC).", "Together these used 2.0 vCPU-hours."]}}